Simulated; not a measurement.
{"series": "AlN with 8 Zn on cation sites and 8 X on cation sites, in a cell of 48 formula units, as a film at +3% strain", "what_changes": "the element X", "about": "These values are gathered from the members' own records, and the series may have further members that aren't given here. A pair of members is compared in the methods that have both. The methods disagree on it if two put it in opposite orders, each by more than any stated margin, and it's otherwise too close to tell if one is within that margin. Signs are counted likewise. A percentage is null where the mean size is within the margin. Agreement between methods doesn't show that they're right.", "quantities": [{"quantity": "the wurtzite phase's gap, in eV", "methods_and_checks": ["DFT, from structures that the learned potential PET-MAD proposed. Each semilocal functional has its own relaxations, and any other method is a single point on those of r²SCAN+rVV10. A film is a bulk cell, strained from its own composition's stress-free wurtzite phase. The gap counts a defect's level. The nearest checks against measurements follow. The HSE06 gap, against AlScN, AlBN, AlYN and ZnMgO films: 12% off on 13 values (mark 10%); the changes are 39% off; 7 of 8 go the right way. This missed our marks."], "members": [{"member": "Ti", "r²SCAN+rVV10": 1.55, "r²SCAN": 1.57, "PBEsol": 1.32, "LDA": 1.26, "HSE06": 2.51}, {"member": "Zr", "r²SCAN+rVV10": 2.04, "r²SCAN": 2.08, "PBEsol": 1.68, "LDA": 1.61, "HSE06": 2.86}, {"member": "Hf", "r²SCAN+rVV10": 2.36, "r²SCAN": 2.41, "PBEsol": 1.97, "LDA": 1.89, "HSE06": 3.2}, {"member": "Si", "r²SCAN+rVV10": 2.93, "r²SCAN": 2.94, "PBEsol": 2.38, "LDA": 2.61, "HSE06": 3.79}], "agreement": {"margin": 0.03, "all methods": {"on_each_member's_sign": {"agree": 4, "disagree": 0}, "on_each_pair's_order": {"agree": 6, "disagree": 0}}, "r²SCAN against r²SCAN+rVV10": {"on_each_member's_sign": {"agree": 4, "disagree": 0}, "on_each_pair's_order": {"agree": 6, "disagree": 0}, "mean_difference": 0.03, "mean_absolute_difference_as_percent_of_the_mean_size": 1.4, "mean_absolute_difference_in_changes_between_members_as_percent_of_their_mean_size": 3.1}, "PBEsol against r²SCAN+rVV10": {"on_each_member's_sign": {"agree": 4, "disagree": 0}, "on_each_pair's_order": {"agree": 6, "disagree": 0}, "mean_difference": -0.383, "mean_absolute_difference_as_percent_of_the_mean_size": 17.2, "mean_absolute_difference_in_changes_between_members_as_percent_of_their_mean_size": 22.2}, "LDA against r²SCAN+rVV10": {"on_each_member's_sign": {"agree": 4, "disagree": 0}, "on_each_pair's_order": {"agree": 6, "disagree": 0}, "mean_difference": -0.378, "mean_absolute_difference_as_percent_of_the_mean_size": 17.0, "mean_absolute_difference_in_changes_between_members_as_percent_of_their_mean_size": 14.6}, "HSE06 against r²SCAN+rVV10": {"on_each_member's_sign": {"agree": 4, "disagree": 0}, "on_each_pair's_order": {"agree": 6, "disagree": 0}, "mean_difference": 0.87, "mean_absolute_difference_as_percent_of_the_mean_size": 39.2, "mean_absolute_difference_in_changes_between_members_as_percent_of_their_mean_size": 9.9}}}, {"quantity": "the barrier to uniform reversal by the layered hexagonal structure, in meV per formula unit", "methods_and_checks": ["DFT, from structures that the learned potential PET-MAD proposed. Each semilocal functional has its own relaxations, and any other method is a single point on those of r²SCAN+rVV10. A film is a bulk cell, strained from its own composition's stress-free wurtzite phase. A barrier is its top over the starting state, so it leaves out the larger climb from any lower structure on the way. Barriers have no measured values. The nearest checks against measurements follow, for r²SCAN+rVV10. The steepest slope of a uniform reversal's energy against its polarisation, in stress-free cells, against alloy films' coercive fields: 4.0 times as large on 9 values (mark 50%). This missed our marks. In clamped AlScN it's 6 times. Films switch by nuclei and moving walls. That slope's relative changes, against those of coercive fields: the changes are 39% off; 12 of 14 go the right way. This met our marks."], "members": [{"member": "Ti", "r²SCAN+rVV10": 142.1, "r²SCAN": 152.0, "PBEsol": 115.0, "LDA": 110.1, "HSE06": 148.5}, {"member": "Zr", "r²SCAN+rVV10": 150.8, "r²SCAN": 158.7, "PBEsol": 120.7, "LDA": 120.9, "HSE06": 151.2}, {"member": "Hf", "r²SCAN+rVV10": 147.6, "r²SCAN": 156.1, "PBEsol": 121.2, "LDA": 120.3, "HSE06": 155.2}, {"member": "Si", "r²SCAN+rVV10": 320.5, "r²SCAN": 328.2, "PBEsol": 283.6, "LDA": 287.9, "HSE06": 323.2}], "agreement": {"margin": 2.0, "all methods": {"on_each_member's_sign": {"agree": 4, "disagree": 0}, "on_each_pair's_order": {"agree": 5, "disagree": 1}}, "r²SCAN against r²SCAN+rVV10": {"on_each_member's_sign": {"agree": 4, "disagree": 0}, "on_each_pair's_order": {"agree": 6, "disagree": 0}, "mean_difference": 8.5, "mean_absolute_difference_as_percent_of_the_mean_size": 4.5, "mean_absolute_difference_in_changes_between_members_as_percent_of_their_mean_size": 1.3}, "PBEsol against r²SCAN+rVV10": {"on_each_member's_sign": {"agree": 4, "disagree": 0}, "on_each_pair's_order": {"agree": 5, "disagree": 0, "too_close_to_tell": 1}, "mean_difference": -30.1, "mean_absolute_difference_as_percent_of_the_mean_size": 15.8, "mean_absolute_difference_in_changes_between_members_as_percent_of_their_mean_size": 6.4}, "LDA against r²SCAN+rVV10": {"on_each_member's_sign": {"agree": 4, "disagree": 0}, "on_each_pair's_order": {"agree": 5, "disagree": 0, "too_close_to_tell": 1}, "mean_difference": -30.5, "mean_absolute_difference_as_percent_of_the_mean_size": 16.0, "mean_absolute_difference_in_changes_between_members_as_percent_of_their_mean_size": 3.3}, "HSE06 against r²SCAN+rVV10": {"on_each_member's_sign": {"agree": 4, "disagree": 0}, "on_each_pair's_order": {"agree": 5, "disagree": 1}, "mean_difference": 4.27, "mean_absolute_difference_as_percent_of_the_mean_size": 2.2, "mean_absolute_difference_in_changes_between_members_as_percent_of_their_mean_size": 4.7}}}, {"quantity": "the barrier on the lowest free path found, in meV per formula unit", "methods_and_checks": ["DFT, from structures that the learned potential PET-MAD proposed. Each semilocal functional has its own relaxations, and any other method is a single point on those of r²SCAN+rVV10. A film is a bulk cell, strained from its own composition's stress-free wurtzite phase. A barrier is its top over the starting state, so it leaves out the larger climb from any lower structure on the way. On a free path the rows of atoms needn't reverse in step, so its barrier depends on the cell's size. The main method is r²SCAN+rVV10. The other methods have only the saddle that is highest in the main one. Barriers have no measured values. The nearest checks against measurements follow, for r²SCAN+rVV10. The steepest slope of a uniform reversal's energy against its polarisation, in stress-free cells, against alloy films' coercive fields: 4.0 times as large on 9 values (mark 50%). This missed our marks. In clamped AlScN it's 6 times. Films switch by nuclei and moving walls. That slope's relative changes, against those of coercive fields: the changes are 39% off; 12 of 14 go the right way. This met our marks."], "members": [{"member": "Ti", "r²SCAN+rVV10": 66.6, "r²SCAN": 65.0, "PBEsol": 62.0, "LDA": 63.6, "HSE06": 65.0}, {"member": "Zr", "r²SCAN+rVV10": 57.4, "r²SCAN": 56.1, "PBEsol": 54.3, "LDA": 55.4, "HSE06": 56.4}, {"member": "Hf", "r²SCAN+rVV10": 58.2, "r²SCAN": 57.0, "PBEsol": 54.6, "LDA": 56.1, "HSE06": 56.3}, {"member": "Si", "r²SCAN+rVV10": 83.6, "r²SCAN": 81.1, "PBEsol": 75.4, "LDA": 78.0, "HSE06": 81.4}], "agreement": {"margin": 2.0, "all methods": {"on_each_member's_sign": {"agree": 4, "disagree": 0}, "on_each_pair's_order": {"agree": 5, "disagree": 0, "too_close_to_tell": 1}}, "r²SCAN against r²SCAN+rVV10": {"on_each_member's_sign": {"agree": 4, "disagree": 0}, "on_each_pair's_order": {"agree": 5, "disagree": 0, "too_close_to_tell": 1}, "mean_difference": -1.65, "mean_absolute_difference_as_percent_of_the_mean_size": 2.5, "mean_absolute_difference_in_changes_between_members_as_percent_of_their_mean_size": 4.8}, "PBEsol against r²SCAN+rVV10": {"on_each_member's_sign": {"agree": 4, "disagree": 0}, "on_each_pair's_order": {"agree": 5, "disagree": 0, "too_close_to_tell": 1}, "mean_difference": -4.87, "mean_absolute_difference_as_percent_of_the_mean_size": 7.3, "mean_absolute_difference_in_changes_between_members_as_percent_of_their_mean_size": 18.7}, "LDA against r²SCAN+rVV10": {"on_each_member's_sign": {"agree": 4, "disagree": 0}, "on_each_pair's_order": {"agree": 5, "disagree": 0, "too_close_to_tell": 1}, "mean_difference": -3.17, "mean_absolute_difference_as_percent_of_the_mean_size": 4.8, "mean_absolute_difference_in_changes_between_members_as_percent_of_their_mean_size": 13.4}, "HSE06 against r²SCAN+rVV10": {"on_each_member's_sign": {"agree": 4, "disagree": 0}, "on_each_pair's_order": {"agree": 5, "disagree": 0, "too_close_to_tell": 1}, "mean_difference": -1.67, "mean_absolute_difference_as_percent_of_the_mean_size": 2.5, "mean_absolute_difference_in_changes_between_members_as_percent_of_their_mean_size": 4.5}}}, {"quantity": "the polarisation that reverses by the layered hexagonal structure, in μC/cm²", "methods_and_checks": ["DFT, from structures that the learned potential PET-MAD proposed. Each semilocal functional has its own relaxations, and any other method is a single point on those of r²SCAN+rVV10. A film is a bulk cell, strained from its own composition's stress-free wurtzite phase. The nearest checks against measurements follow, for r²SCAN+rVV10. The polarisation, against the remanent one of AlScN, AlBN, AlYN, AlGdN, GaScN and ZnMgO films: 7% off on 15 values (mark 10%); the changes are 37% off; 6 of 6 go the right way. This met our marks."], "members": [{"member": "Ti", "r²SCAN+rVV10": 113.0, "r²SCAN": 113.6, "PBEsol": 111.1}, {"member": "Zr", "r²SCAN+rVV10": 101.6, "r²SCAN": 102.2, "PBEsol": 99.0, "LDA": 99.7}, {"member": "Hf", "r²SCAN+rVV10": 102.6, "r²SCAN": 103.4, "PBEsol": 100.6, "LDA": 101.3}, {"member": "Si", "r²SCAN+rVV10": 125.3, "r²SCAN": 125.2, "PBEsol": 124.0, "LDA": 126.0}], "agreement": {"margin": 0.3, "all methods": {"on_each_member's_sign": {"agree": 4, "disagree": 0}, "on_each_pair's_order": {"agree": 6, "disagree": 0}}, "r²SCAN against r²SCAN+rVV10": {"on_each_member's_sign": {"agree": 4, "disagree": 0}, "on_each_pair's_order": {"agree": 6, "disagree": 0}, "mean_difference": 0.475, "mean_absolute_difference_as_percent_of_the_mean_size": 0.5, "mean_absolute_difference_in_changes_between_members_as_percent_of_their_mean_size": 3.3}, "PBEsol against r²SCAN+rVV10": {"on_each_member's_sign": {"agree": 4, "disagree": 0}, "on_each_pair's_order": {"agree": 6, "disagree": 0}, "mean_difference": -1.95, "mean_absolute_difference_as_percent_of_the_mean_size": 1.8, "mean_absolute_difference_in_changes_between_members_as_percent_of_their_mean_size": 4.9}, "LDA against r²SCAN+rVV10": {"on_each_member's_sign": {"agree": 3, "disagree": 0}, "on_each_pair's_order": {"agree": 3, "disagree": 0}, "mean_difference": -0.833, "mean_absolute_difference_as_percent_of_the_mean_size": 1.2, "mean_absolute_difference_in_changes_between_members_as_percent_of_their_mean_size": 11.0}}}]}